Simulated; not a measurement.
{"formula": "Cs2CuBr3", "space_group": "C2/c", "property": "electric field gradients and quadrupole couplings", "method": {"name": "r²SCAN+rVV10", "program": "dft", "known_error": "In our tests on 74 crystals, 83 quadrupole couplings of various elements lay typically 10% from the measured ones, and within 25% four times in five, though small ones can be far off."}, "notes": ["The gradients are for atoms at rest. Vzz is the tensor's principal value of largest size. A coupling is the size of eQVzz/h, for the isotope's tabulated quadrupole moment Q (Stone, IAEA, INDC(NDS)-0833, 2021). A site's number counts its element's sites in the structure's order.", "The remaining notes are on the crystal's structure and ground state.", "r²SCAN binds monovalent Cu in halides too weakly against divalent Cu and the metal, by 0.3 to 0.5 eV for each Cu atom in our tests against measurement. So it makes the real CuCl, CuBr and CuI unstable, and halides with less Cu too stable.", "r²SCAN+rVV10 puts Cu's and Ag's filled d levels too high, so such a compound's gap is typically 1 to 2 eV too narrow, and can close."], "structure": {"cell": {"a": 11.336, "b": 8.662, "c": 9.633, "beta": 114.62}, "sites": [["Cs", "8f", 0.1515, 0.2034, 0.1579], ["Cu", "4e", 0, 0.5834, 0.25], ["Br", "4e", 0, 0.8567, 0.25], ["Br", "8f", 0.152, 0.4439, 0.4575]], "relaxed_in": "r²SCAN+rVV10", "starting_structure": "a calculated one from the Alexandria database"}, "values": {"sites": {"Cs": {"Vzz_1e21_V_per_m2": 5.42, "asymmetry": 0.14, "isotope": "133Cs", "quadrupole_coupling_size_MHz": 0.45, "highest_NQR_line_MHz": 0.096}, "Cu": {"Vzz_1e21_V_per_m2": 10.9, "asymmetry": 0.05, "Vzz_axis": "at 89° to its shortest bond (to Br)", "isotope": "63Cu", "quadrupole_coupling_size_MHz": 58.1, "highest_NQR_line_MHz": 29.1}, "Br1": {"Vzz_1e21_V_per_m2": 16.6, "asymmetry": 0.33, "isotope": "79Br", "quadrupole_coupling_size_MHz": 124, "highest_NQR_line_MHz": 62.9}, "Br2": {"Vzz_1e21_V_per_m2": 16.6, "asymmetry": 0.11, "isotope": "79Br", "quadrupole_coupling_size_MHz": 124, "highest_NQR_line_MHz": 62.2}}}, "ground_state": {"method": "r²SCAN+rVV10", "program": "dft", "energy_above_hull_meV_per_atom": 17, "magnetic_order": "none"}, "notes_on_the_results": {"notes": ["By Löwdin's projections, Cu's d orbitals hold 9.87 electrons, and dxy + dx²−y² − (dxz + dyz)/2 − dz² is 0.00, with z along the axis of Vzz. These counts move charge from anions to cations, so they compare only between sites with like neighbours, and to about 0.03 electron. A positive imbalance makes Vzz more positive, but uneven p orbitals, which aren't counted, often outweigh it."]}, "run_times": {"this_property": ["r²SCAN+rVV10 single point with electric field gradients (12 atoms, 128 k-points): 19 s on 16 vCPUs (Intel Xeon).", "r²SCAN+rVV10 single point (12 atoms, 128 k-points): 27 s on 16 vCPUs (Intel Xeon).", "Together these used 12 vCPU-minutes."]}}